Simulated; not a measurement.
{"formula": "Hf2(CN2)N2", "space_group": "P-3m1", "property": "point defect", "of": {"defect": "interstitial Li"}, "method": {"name": "r²SCAN supercell at one k-point, searched from several starting structures in PBEsol, corrected for its size, and set against HSE06's band edges", "program": "VASP 6.6.1, with our DFT code for the band edges and the permittivity, and pydefect 0.10.1 for the correction", "known_error": "This sort of defect wasn't checked systematically, but donors' levels deeper than 0.1 eV were 0.4 eV from measured ones on average, and anion vacancies' 0.6 eV; formation energies were 0.5 eV off for Schottky and Frenkel pairs, nearly all in halides, and a like calculation of neutral oxygen vacancies was 0.8 eV off."}, "notes": ["Charges from +1 to −1 were calculated, in a supercell of 63 atoms whose images lie 10.1 Å apart. There, at one mean-value k-point, away from Γ, VASP relaxed seven defect structures with PBEsol, and then, with r²SCAN, the best at each charge that the defect held. A relaxation stops, often at its first step in the second functional, once it is predicted to gain under 4 meV more in the first or 8 meV in the second, and that gain is counted. One that runs out of steps may have up to 50 meV left. The size correction (after Kumagai and Oba) uses a static permittivity of 16.9 to 18.3 by axis.", "Only its likeliest places were calculated, so a lower one may have been missed. Only the nearest neighbours are listed, so longer bonds may be left out. HSE06 often makes so wide a gap too narrow, by a few tenths of an eV or, in the widest, by over 2 eV, so levels may lie further from one edge or both than is given, and one just inside the true gap may be missed. The edges' error also passes into the formation energies of charged states, and of those with a shallow or localised carrier.", "The remaining notes are on the crystal's structure and ground state.", "The gap in r²SCAN is typically 20 to 30% too narrow, by our tests."], "caution": "Some of these results are doubtful; see the notes after them.", "structure": {"cell": {"a": 3.515, "c": 8.04}, "sites": [["Hf", "2d", "1/3", "2/3", 0.3358], ["C", "1a", 0, 0, 0], ["N", "2c", 0, 0, 0.1524], ["N", "2d", "1/3", "2/3", 0.6057]], "relaxed_in": "r²SCAN", "starting_structure": "a calculated one, made by putting other elements into a structure from the Materials Project or the Crystallography Open Database and relaxing it with the learned potential PET-OMat"}, "values": {"host_band_gap_eV": 3.54, "stable_charges": [1], "further_charges_may_be_stable": true, "transition_levels": [], "formation_energy_with_fermi_level_at_valence_band_top_eV": {"+1": -0.21}, "formation_energy_with_fermi_level_in_mid_gap_eV": 1.56, "growth_for_these_energies": {"chemical_potentials_from_elements_at_0_K_eV": {"Li": -1.86}, "in_equilibrium_with": ["elemental C", "solid Hf₃N₄ from the Materials Project", "solid LiHf₂N₃ (structure by analogy)"]}}, "ground_state": {"method": "r²SCAN", "program": "our DFT code", "energy_above_hull_meV_per_atom": 0, "magnetic_order": "none"}, "notes_on_the_results": {"notes": ["Aligned by the mean electrostatic potential, HSE06's valence-band top lies 0.42 eV below r²SCAN's, and its conduction-band bottom 0.32 eV above r²SCAN's, whose gap is 2.81 eV with the supercell's settings. These values leave out spin–orbit coupling, which hardly changes the ground state's gap. Unless it is said below, a deep level stays put while those edges move, so its depth changes by that edge's shift.", "At a charge of +1, it has 4 N at 2.02 to 2.19 Å and 3 C at 2.29 Å. At a charge of −1, it has 4 N at 2.00 to 2.09 Å and 3 C at 2.31 to 2.36 Å.", "By these energies the crystal can't form from N₂ at 1000 K and 1 bar (−1.03 eV for N), so the growth that needs the least of that gas is taken, whether or not it is the best. From its element at 0 K, whatever else that would form, it costs 1.86 eV less.", "At a charge of −1 the defect has more electrons than its kind usually holds. The extra electrons may be trapped on the host's atoms beside it, and no run shows whether they would be lower if trapped far away.", "At a charge of −1, but for the move of the conduction-band bottom to HSE06's, electrons are bound hardly more deeply than in the perfect crystal, if at all, and may lie on the host. So that charge isn't counted. Whether a charge more negative than +1 is stable isn't known, since that turns on an energy that this method can't give.", "These numbers aren't settled, and are only for information. With the Fermi level at the valence-band top, the formation energy came out at 6.58 eV at a charge of −1. Counted from the valence-band top, the runs put the level (+1/−1) at 3.40 eV.", "With the Fermi level less than 0.21 eV above the valence-band top its energy is below zero, so it would form until it had pushed the Fermi level back."]}, "run_times": {"this_property": ["Our DFT code, r²SCAN single point (7 atoms, 144 k-points): 6 s on 4 vCPUs (AMD EPYC).", "Our DFT code, HSE06 single point with band energies (7 atoms, 144 k-points, bands at 1 k-point): 23 s on 16 vCPUs (AMD EPYC).", "Our DFT code, r²SCAN single point with band energies (7 atoms, 243 k-points, bands at 4 k-points): 6 s on 4 vCPUs (AMD EPYC).", "Our DFT code, r²SCAN DFPT Γ-point phonons, permittivity and Born charges with their ground state (7 atoms, 144 k-points, further k-points of its own for the field's response): 16 s on 16 vCPUs (AMD EPYC).", "pydefect, finite-size charge corrections, 7 runs: 2 to 3 s each on 4 vCPUs (AMD EPYC), summing to 19 s.", "Its runs, timed or not, include those on the perfect crystal, and any on an element, but not those behind its hull of competing phases."]}}